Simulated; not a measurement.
{"formula": "La2MnTiO6", "space_group": "P2_1/c", "property": "lattice thermal conductivity", "of": {"temperature_K": 600}, "method": {"name": "the phonons' Boltzmann equation with three-phonon, four-phonon and isotope scattering but none by spins, and wave-like tunnelling between branches, on forces from r²SCAN+U", "program": "The DFT code, phono3py 4.13 and FourPhonon 1.3, with our own scripts for the force constants", "known_error": "In our test of r²SCAN near 300 K on 7 crystals with such strongly damped phonons, it was typically a factor of 1.4 from the measured value, and mostly too low. None of those was a metal or a magnet, or held hydrogen."}, "notes": ["The crystal is taken as perfectly ordered, and any mixing of its elements on one kind of site, as in a solid solution, would usually lower the conductivity, and greatly if their masses differ widely.", "The conductivity is a mean over directions, for the perfect lattice as it is at 0 K, whether or not that survives to this temperature.", "The force constants were fitted to the forces in 36 randomly displaced supercells, with Born charges found by perturbation theory with PBEsol+U, on the crystal as relaxed in that, with a U of 3.9 eV on Mn.", "The forces are those of the antiferromagnetic state that was calculated, at 0 K. Heat that the spins carry is left out, and so is their scattering of phonons. That scattering would lower the lattice's part, above all where the spins are disordered. In our test at 300 K, MnF₂, MnO and MnTe, and NiO and Fe₂O₃ with a U, came out at 0.7 to 1.4 times their measured conductivities, but Cr₂O₃ at 3.4 times.", "The strongest bonds set the cubic forces' share, which says little of a loosely held atom.", "The carriers' medians are weighted by the heat that each mode carries, and that of the free path needn't be the product of the other two. These medians follow whichever modes still carry the heat, so more scattering can raise them.", "Branches are counted from the lowest at each wavevector.", "The phonons' mesh has 315 wavevectors, and a listed mode's share of the heat is that of all its equivalent wavevectors together. The modes nearest Γ also stand for the longer waves that the mesh misses, so their shares, and those of the lowest frequencies, depend on the mesh.", "Tunnelling between branches is in the conductivity, and is left out of the shares of the heat and of the medians.", "The heat capacity and the diffusivity too are the vibrations' alone.", "Wavevectors q are in the reciprocal axes of the conventional cell.", "The remaining notes are on the crystal's structure and ground state.", "In our tests on oxides of divalent Mn or Ni, the gap in r²SCAN with a U was mostly too narrow, by up to 1.8 eV.", "r²SCAN+U can choose the wrong magnetic order, or give one to a crystal that really has none."], "caution": "Some of these results are doubtful; see the notes after them.", "values": {"conductivity_W_per_m_K": 2.0, "conductivity_by_axis_W_per_m_K": {"a": 2.1, "b": 1.7, "c": 2.2}, "principal_conductivities_W_per_m_K": [1.7, 2.1, 2.2], "isotopically_pure_conductivity_W_per_m_K": 2.0, "conductivity_in_100_nm_grains_W_per_m_K": 1.7, "conductivity_by_axis_within_one_100_nm_grain_W_per_m_K": {"a": 1.8, "b": 1.5, "c": 1.8}, "frequency_below_which_heat_is_carried_in_100_nm_grains_cm-1": {"50%": 58, "90%": 226}, "percent_of_heat_by_the_lowest_three_branches_in_100_nm_grains": 73, "lattice_thermal_diffusivity_mm2_per_s": 0.65, "isochoric_heat_capacity_MJ_per_m3_K": 3.07, "heat_carriers": {"median_free_path_nm": 19, "median_speed_km_per_s": 3.0, "median_lifetime_ps": 5.1, "percent_of_heat_capacity_that_carries_half_the_heat": 0.32}, "frequency_below_which_heat_is_carried_cm-1": {"50%": 52, "90%": 192}, "percent_of_heat_by_frequency_cm-1": {"0 to 50": 41, "50 to 100": 41, "100 to 150": 5, "150 to 200": 4, "200 to 250": 3, "250 to 300": 1, "300 to 350": 1, "over 350": 4}, "percent_of_heat_by_branch": {"1": 22, "2": 29, "3": 27, "4": 1, "5": 1, "6": 1, "7 to 60": 18}, "modes_that_carry_the_most_heat": [{"branch": 3, "at": "q = (1/9, 0, −1/5)", "equivalent_wavevectors": 2, "frequency_cm-1": 50, "speed_km_per_s": 6.3, "lifetime_ps": 13, "percent_of_heat": 6.7}, {"branch": 3, "at": "q = (1/9, 0, 0)", "equivalent_wavevectors": 2, "frequency_cm-1": 52, "speed_km_per_s": 6.0, "lifetime_ps": 11, "percent_of_heat": 5.3}, {"branch": 2, "at": "q = (0, 1/7, 0)", "equivalent_wavevectors": 2, "frequency_cm-1": 31, "speed_km_per_s": 3.5, "lifetime_ps": 16, "percent_of_heat": 3.2}, {"branch": 2, "at": "q = (0, 0, 1/5)", "equivalent_wavevectors": 2, "frequency_cm-1": 31, "speed_km_per_s": 3.6, "lifetime_ps": 18, "percent_of_heat": 3.2}, {"branch": 3, "at": "q = (0, 0, 1/5)", "equivalent_wavevectors": 2, "frequency_cm-1": 52, "speed_km_per_s": 5.9, "lifetime_ps": 5.9, "percent_of_heat": 2.8}, {"branch": 1, "at": "q = (0, 0, 1/5)", "equivalent_wavevectors": 2, "frequency_cm-1": 28, "speed_km_per_s": 3.3, "lifetime_ps": 18, "percent_of_heat": 2.6}, {"branch": 3, "at": "q = (1/9, 1/7, −1/5)", "equivalent_wavevectors": 4, "frequency_cm-1": 67, "speed_km_per_s": 5.2, "lifetime_ps": 3.9, "percent_of_heat": 2.6}, {"branch": 3, "at": "q = (1/9, 1/7, 0)", "equivalent_wavevectors": 4, "frequency_cm-1": 70, "speed_km_per_s": 5.3, "lifetime_ps": 3.6, "percent_of_heat": 2.4}], "heat_capacity_weighted_anharmonic_linewidth_percent_of_frequency": 7.9, "cubic_forces_at_classical_thermal_displacements_percent_of_harmonic": 21, "four_phonon_percent_of_heat_carrying_phonons_scattering": 11, "tunnelling_percent_of_conductivity": 33}, "structure": {"cell": {"a": 5.606, "b": 5.723, "c": 9.736, "beta": 125.04}, "sites": [["La", "4e", 0.259, 0.0447, 0.7492], ["Mn", "2a", 0, 0, 0], ["Ti", "2d", 0.5, 0, 0.5], ["O", "4e", 0.1718, 0.0281, 0.2621], ["O", "4e", 0.2644, 0.6944, 0.0457], ["O", "4e", 0.3576, 0.2181, 0.0502]], "relaxed_in": "r²SCAN+U (U = 1.7 eV on Mn and 1.4 eV on Ti)", "starting_structure": "a calculated one from the Materials Project"}, "ground_state": {"method": "r²SCAN+U", "program": "dft", "energy_above_hull_meV_per_atom": 0, "magnetic_order": "antiferromagnetic"}, "notes_on_the_results": {"notes": ["The direction of the lowest principal value lies along b.", "The conductivity would be 9% higher without four-phonon scattering, and unchanged in the relaxation-time approximation.", "Our own correction for the longest sound waves, which phono3py's mesh samples poorly, gives 14% of the conductivity.", "The grains' walls are taken to scatter every phonon. The conductivity in grains includes 0.66 W/(m K) of tunnelling, which was calculated again with the walls' scattering added to the modes' widths. The values by axis within one grain include tunnelling.", "Tunnelling isn't calculated again for the mean values without four-phonon scattering and with one isotope of each element, but is held at 0.66 W/(m K).", "By the fitted force constants, the lowest optical mode at Γ is 84 cm⁻¹, with 89% of its kinetic energy on La; and the lowest mode of the waves that double the cell, at q = (1/2, 1/2, 1/2), is 63 cm⁻¹, with 82% of its kinetic energy on La. A mode can be low because its atoms are heavy, so these shares needn't show which atom is held most loosely.", "At 600 K its phonons are strongly damped. Heat then also shifts their frequencies, which is left out, and can change the value by a third or more.", "A separate calculation of its harmonic spectrum, by frozen waves, found no imaginary mode at its own wavevectors."]}, "run_times": {"this_property": ["Drawing of randomly displaced supercells: 3 s on 4 vCPUs (AMD EPYC).", "r²SCAN+U single point, 40 runs (spin-polarised): from 39 s (120 atoms, 3 k-points) to 4.1 min (200 atoms, 6 k-points) on 16 vCPUs (AMD EPYC), summing to 60 min.", "PBEsol+U single point (40 atoms, 16 k-points, spin-polarised): 30 s on 4 vCPUs (AMD EPYC).", "PBEsol+U single point (40 atoms, 80 k-points, spin-polarised): 27 s on 16 vCPUs (AMD EPYC).", "PBEsol+U relaxation (40 atoms, 16 k-points, spin-polarised, 5 steps): 23 s on 16 vCPUs (AMD EPYC).", "PBEsol+U single point with band energies, 2 runs (40 atoms, 80 k-points, spin-polarised): 36 s (bands at 12 k-points) and 61 s (bands at 61 k-points) on 16 vCPUs (AMD EPYC).", "PBEsol+U DFPT permittivity and Born charges with their ground state (40 atoms, 32 k-points, further k-points of its own for the field's response, spin-polarised): 2.6 min on 16 vCPUs (AMD EPYC).", "phono3py and FourPhonon, phonon Boltzmann transport with three-phonon scattering and randomly sampled four-phonon processes, after a fit of force constants to given forces (20 atoms, 315 three-phonon q-points): 6.3 min on 16 vCPUs (AMD EPYC).", "Together these used 19 vCPU-hours."]}}